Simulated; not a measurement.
{"formula": "HfCuAu4", "space_group": "C2/m", "property": "electric field gradients and quadrupole couplings", "method": {"name": "r²SCAN", "program": "dft", "known_error": "These runs use's own PAW data, which differ from the ground state's."}, "notes": ["The gradients are for atoms at rest. Vzz is the tensor's principal value of largest size. A coupling is the size of eQVzz/h, for the isotope's tabulated quadrupole moment Q (Stone, IAEA, INDC(NDS)-0833, 2021). A site's number counts its element's sites in the structure's order.", "Spin–orbit coupling is left out, which can move the gradients at and beside Hf and Au. In our tests it moved some heavy elements' by next to nothing, and Bi's in Bi₂Se₃ by over half."], "caution": "Some of these results are doubtful; see the notes after them.", "structure": {"cell": {"a": 4.895, "b": 8.644, "c": 4.917, "beta": 98.41}, "sites": [["Hf", "2a", 0, 0, 0], ["Cu", "2d", 0, 0.5, 0.5], ["Au", "4g", 0, 0.3371, 0], ["Au", "4h", 0, 0.1635, 0.5]], "relaxed_in": "r²SCAN", "starting_structure": "a calculated one from the Alexandria database"}, "values": {"sites": {"Hf": {"Vzz_1e21_V_per_m2": 6.95, "asymmetry": 0.68, "isotope": "177Hf", "quadrupole_coupling_size_MHz": 566, "highest_NQR_line_MHz": 115}, "Cu": {"Vzz_1e21_V_per_m2": -0.93, "asymmetry": 0.16, "isotope": "63Cu", "quadrupole_coupling_size_MHz": 4.96, "highest_NQR_line_MHz": 2.49}, "Au1": {"Vzz_1e21_V_per_m2": -9.17, "asymmetry": 0.49, "Vzz_axis": "along b (along its bonds to Au and Hf)", "isotope": "197Au", "quadrupole_coupling_size_MHz": 121, "highest_NQR_line_MHz": 63.0}, "Au2": {"Vzz_1e21_V_per_m2": 9.19, "asymmetry": 0.86, "Vzz_axis": "along c", "isotope": "197Au", "quadrupole_coupling_size_MHz": 122, "highest_NQR_line_MHz": 67.8}}}, "ground_state": {"method": "r²SCAN", "program": "dft", "energy_above_hull_meV_per_atom": 63, "magnetic_order": "none"}, "notes_on_the_results": {"notes": ["By Löwdin's projections in the DFT code, Au1's d orbitals hold 9.62 electrons, and dxy + dx²−y² − (dxz + dyz)/2 − dz² is +0.04, with z along the axis of Vzz; Au2's d orbitals hold 9.67 electrons, and dxy + dx²−y² − (dxz + dyz)/2 − dz² is +0.07, with z along the axis of Vzz. These counts move charge from anions to cations, so they compare only between sites with like neighbours, and to about 0.03 electron. A positive imbalance makes Vzz more positive, but uneven p orbitals, which aren't counted, often outweigh it.", "The gradient at Au1 and Au2 is less sure than the known error says. Those of linear gold(I) were 11 to 38% too small, and those of square-planar gold(III) up to 1.9 mm/s off, most of all where the measured one is near zero.", "At Hf and Cu, a coarser mesh of k-points may change the gradient by up to a quarter, or by 0.04 × 10²¹ V/m² where it is small.", "Where the asymmetry is near 1, Vzz's sign and axis say little."]}, "run_times": {"this_property": ["r²SCAN single point with electric field gradients (6 atoms, 4,125 k-points): 1.9 min on 16 vCPUs (Intel Xeon).", "r²SCAN single point with electric field gradients on a coarser k-mesh as a check (6 atoms, 13×13×13 k-mesh): 2.5 min on 4 vCPUs (Intel Xeon).", "r²SCAN single point (6 atoms, 864 k-points): 59 s on 4 vCPUs (AMD EPYC).", "Together these used 45 vCPU-minutes."]}}